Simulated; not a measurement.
{"formula": "Na2CeWN4", "space_group": "Pmn2_1", "property": "orbital make-up of the electronic states", "method": {"name": "r²SCAN, with Löwdin's projections of the states", "program": "our DFT code", "known_error": "In our tests on 61 crystals, our DFT code and VASP agreed within 0.05 eV on a centre and 1 point on a share nine times in ten, but another choice of orbitals often changes a share by 10 to 60% of itself, and typically moves a centre by 0.1 eV, or by 0.3 for an early metal's d and 0.7 for a metal's p."}, "notes": ["Our DFT code projects the states on free atoms' orbitals, made orthogonal by Löwdin's method, and our own script averages over energy, so counts and shares are approximate.", "A shell's centre is the mean energy of the middle 80% of its filled states, over all its element's atoms, and its marks are the means around their 10% and 90% points. Its count includes its share of the bonds, so a formally empty shell has one too.", "What a shell has below the lowest energy that is counted, as in the 2s bands of N, O and F, is left out, so its count can be short.", "Energies are from the valence-band top, and states are counted down to −12 eV. A shell may have gaps between its marks, so its centre is a mean and needn't be a level. Weight in a distant band can pull a mark far out, and the centre too.", "The shares of the highest filled and the lowest empty state are means over any states that are degenerate with them. Those within 0.3 eV can differ, since a flatter band nearby can outweigh that state.", "The rest of the states lies in shells that aren't named, such as most elements' outer s, or in no orbital, as between the atoms. Most metals' empty p shells aren't projected on, so their neighbours' counts and shares take in part of that weight.", "The d shell of Ce is wide enough to take in part of the neighbours' states, so its weight in the filled states can be too high.", "These states are calculated without spin–orbit coupling, which would split Ce 4f and W 5d.", "The remaining notes are on the crystal's structure and ground state.", "The gap in r²SCAN is typically 20 to 30% too narrow, by our tests.", "With spin–orbit coupling a gap in r²SCAN is usually too narrow, so it needn't be nearer the real one than the gap without."], "values": {"filled_shells": {"Ce 5d": {"electrons_per_atom": 1.7, "centre_eV": -2.56, "lower_mark_eV": -3.8, "upper_mark_eV": -1.0}, "Ce 4f": {"electrons_per_atom": 0.9, "centre_eV": -1.25, "lower_mark_eV": -3.1, "upper_mark_eV": -0.4}, "W 5d": {"electrons_per_atom": 3.5, "centre_eV": -3.42, "lower_mark_eV": -3.9, "upper_mark_eV": -2.5}, "N 2p": {"electrons_per_atom": 4.1, "centre_eV": -2.09, "lower_mark_eV": -3.7, "upper_mark_eV": -0.5}}, "shares_within_0.3_eV_of_the_valence_band_top_percent": {"N 2p": 84, "Ce 4f": 7, "Ce 5d": 3, "W 5d": 1, "the rest": 5}, "shares_within_0.3_eV_of_the_conduction_band_bottom_percent": {"Ce 4f": 93, "N 2p": 2, "W 5d": 2, "Ce 5d": 1, "the rest": 1}, "shares_of_the_highest_filled_state_percent": {"N 2p": 88, "Ce 4f": 4, "Ce 5d": 2, "W 5d": 1, "the rest": 5}, "shares_of_the_lowest_empty_state_percent": {"Ce 4f": 93, "W 5d": 2, "Ce 5d": 2, "N 2p": 1, "the rest": 3}}, "structure": {"cell": {"a": 7.127, "b": 7.007, "c": 5.113}, "sites": [["Na", "4b", 0.2448, 0.1454, 0], ["Ce", "2a", 0, 0.3597, 0.4998], ["W", "2a", 0, 0.6782, 0.0468], ["N", "2a", 0, 0.4164, 0.971], ["N", "2a", 0, 0.6615, 0.4043], ["N", "4b", 0.2287, 0.8025, 0.9676]], "relaxed_in": "r²SCAN", "starting_structure": "a calculated one from the Alexandria database"}, "ground_state": {"method": "r²SCAN", "program": "our DFT code", "energy_above_hull_meV_per_atom": 62, "magnetic_order": "none"}, "run_times": {"this_property": ["Our DFT code, r²SCAN single point with density of states (16 atoms, 80 k-points, 704-point k-mesh for the density of states): 44 s on 16 vCPUs (Intel Xeon)."]}}